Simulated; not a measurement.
{"formula": "Mg2ZrCu", "space_group": "P4mm", "property": "magnetic ground state among collinear orders", "method": {"name": "r²SCAN", "program": "dft", "known_error": "On metals with no moment on V to Ni or in an f shell in our tests, it told rightly whether a magnet has a net moment or is an antiferromagnet in 4 of 7, gave moments to 7 of 18 that have no magnetic order, and made weak magnets' moments several times too large. Its competing phases and elements may have used any of our builds. Put on one zero, their energies agreed within 0.13 meV per atom in nine of ten, but about one magnetic run in fifty ended in another state."}, "notes": ["The moments are spins alone, and a site's is that within a sphere whose radius is about 0.4 of its atom's shortest bond.", "The polarisation is averaged over about 0.1 eV.", "r²SCAN can give a metal moments that are too large, or that the real one lacks, and can choose the wrong order."], "caution": "Some of these results are doubtful; see the notes after them.", "structure": {"cell": {"a": 3.114, "c": 8.028}, "sites": [["Mg", "1a", 0, 0, 0], ["Mg", "1b", 0.5, 0.5, 0.2906], ["Zr", "1a", 0, 0, 0.5865], ["Cu", "1b", 0.5, 0.5, 0.802]], "relaxed_in": "r²SCAN", "starting_structure": "a calculated one from the Alexandria database"}, "values": {"magnetic_order": "ferromagnetic", "kind_of_order_is_decided_in_this_method": false, "net_moment_μB_per_formula_unit": 0.82, "magnetisation_T": 0.12, "site_moments_μB": {"Zr": 0.43, "Cu": 0.05}, "spin_polarisation_at_fermi_level_percent": 12, "list_of_orders": [{"order": "parallel spins", "energy_meV_per_magnetic_atom": 0}, {"order": "spins opposed in none of the Zr–Zr pairs at 3.12 Å, none at 4.41 Å and all at 7.99 Å", "energy_meV_per_magnetic_atom": 0.7}, {"order": "spins opposed in 1/4 of the Zr–Zr pairs at 3.12 Å, half at 4.41 Å and none at 7.99 Å", "energy_meV_per_magnetic_atom": 18.3}, {"order": "spins opposed in half of the Zr–Zr pairs at 3.12 Å, half at 4.41 Å and none at 7.99 Å (0.3 μB on Zr)", "energy_meV_per_magnetic_atom": 19.9}]}, "ground_state": {"method": "r²SCAN", "program": "dft", "energy_above_hull_meV_per_atom": 42}, "notes_on_the_results": {"notes": ["By their coarse meshes of k-points, the list's energies can be several meV off.", "The crystal's relaxation began in space group Pmm2 with 4 atoms in the primitive cell, and ended within 0.03 Å of the higher symmetry of space group P4mm.", "Another structure of this formula, one from Alexandria in space group I4/mmm, lies 27 meV per atom below the crystal.", "The magnetic order is undecided, since the lowest states are too close to rank with confidence. One of them has opposed spins and no net moment, and the values are for another.", "This is the lowest state found from nine collinear starts. The list's distances and energies, per Zr, are from rougher runs with fewer k-points, on the structure relaxed from parallel spins. With the two compared states relaxed and with the full k-points, the best other state lies 2.6 meV per Zr higher. The list leaves out further states, from +32 up."]}}